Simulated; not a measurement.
{"formula": "C8H6BrNS", "space_group": "P2_12_12_1", "property": "band gap", "method": {"name": "HSE06, without phonons or spin–orbit coupling, but for the values that name the coupling", "program": "dft", "known_error": ""}, "notes": ["HSE06's band edges were sought on its k-mesh, at points where the ground state's bands lie at or near their edges, and where its own levels pointed to a narrower gap. So a place that symmetry doesn't fix is usually taken from those bands, and is only rough.", "Coordinates of k are in the reciprocal axes of the conventional cell."], "structure": {"cell": {"a": 6.102, "b": 7.013, "c": 19.161}, "sites": [["C", "4a", 0.0671, 0.158, 0.0587], ["C", "4a", 0.0685, 0.0796, 0.8507], ["C", "4a", 0.066, 0.3507, 0.2595], ["C", "4a", 0.1027, 0.7853, 0.4116], ["C", "4a", 0.1244, 0.548, 0.6897], ["C", "4a", 0.1197, 0.9807, 0.4154], ["C", "4a", 0.1971, 0.9409, 0.8814], ["C", "4a", 0.2433, 0.6871, 0.7208], ["H", "4a", 0.0155, 0.0999, 0.0083], ["H", "4a", 0.1007, 0.0381, 0.0934], ["H", "4a", 0.1594, 0.7903, 0.879], ["H", "4a", 0.1765, 0.4003, 0.6946], ["H", "4a", 0.2183, 0.2378, 0.0505], ["H", "4a", 0.2014, 0.8373, 0.7163], ["N", "4a", 0.0923, 0.8739, 0.2079], ["S", "4a", 0.1786, 0.3039, 0.8654], ["Br", "4a", 0.0879, 0.6307, 0.0365]], "relaxed_in": "r²SCAN+rVV10", "starting_structure": "a measured one from the Crystallography Open Database"}, "values": {"band_gap_eV": 2.99, "gap_type": "direct", "valence_top_at": "near k = (0, 0.33, 0)", "conduction_bottom_at": "near k = (0, 0.33, 0)", "least_direct_gap_eV": 2.99, "band_gap_with_spin_orbit_eV": 2.98}, "ground_state": {"method": "r²SCAN+rVV10", "program": "dft", "energy_above_hull_meV_per_atom": 338, "band_gap_eV": 2.33, "magnetic_order": "none"}, "notes_on_the_results": {"notes": ["The valence bands are as high at the zone-boundary point k = (0, 0.5, 0), to within 0.01 eV.", "The conduction bands are as low at a point near k = (0, 0.2, 0), to within 0.01 eV.", "The gap with spin–orbit coupling is HSE06's, less the 0.01 eV that the coupling takes from the gap in r²SCAN on this structure.", "The remaining notes are on the crystal's structure and ground state.", "Its volume ends 5% smaller than in the measured structure from which it began. The calculation leaves out thermal and zero-point expansion."]}, "run_times": {"this_property": ["HSE06 single point with band energies (68 atoms, 12 k-points, bands at 7 k-points): 1.9 min on 32 vCPUs (Intel Xeon).", "r²SCAN single point (68 atoms, 12 k-points): 48 s on 4 vCPUs (Intel Xeon).", "r²SCAN single point (68 atoms, 50 k-points): 35 s on 16 vCPUs (Intel Xeon).", "r²SCAN single point with band energies, 3 runs (68 atoms, 12 k-points): from 26 s (bands at 6 k-points) to 41 s (bands at 34 k-points) on 16 vCPUs (Intel Xeon), summing to 1.7 min.", "r²SCAN+SOC single point with band energies (68 atoms, 12 k-points, with a search for the band edges over many further k-points): 5.0 min on 16 vCPUs (Intel Xeon).", "Together these used 3.0 vCPU-hours.", "Of these, the runs added for a study of the band edges with spin–orbit coupling (methods run: r²SCAN, r²SCAN+SOC) used 2.0 vCPU-hours.", "A calculation may also rest on runs that weren't added for it."]}}